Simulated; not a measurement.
{"fragment": "CH3CHCH", "formula": "C3H5", "face": "IrAl(110)", "about": "Part of a network of reactions for the thermal atomic layer deposition of IrAl on itself. The slab was cut from the crystal at rev-vdW-DF2's lattice (a = 3.006 Å), and is 6.5 Å thick, with its lowest 50% of atoms held and Al and Ir outermost. In rev-vdW-DF2 it had the lowest surface energy, by only 1 to 3%, of 8 endings of 5 low-index faces that aren't polar, each in its smallest cell, at chemical potentials midway between those of the film's equilibria with its two neighbouring solids. In rev-vdW-DF2's tests of this slab with Cl, CO and an adatom, a finer k-mesh than the energies' moved an energy of adsorption by up to 0.04 eV (2.2%), a wider cell (where the site was the same) by 0.02 eV (1.0%), and more held layers by 0.08 eV (4.1%), where the percentages are of those energies' mean size.", "method": "Plane-wave PAW DFT. rev-vdW-DF2 made the structures and vibrations, from starts that learned potentials proposed, and r²SCAN+rVV10, optB88-vdW and RPBE are single points on those structures. optB88-vdW is close kin to rev-vdW-DF2, so their agreement shows little, and RPBE has no dispersion, so it binds large fragments too weakly. A star marks what is adsorbed. Each fragment is alone in its cell on a clean face, where a film that grows is crowded and rough. Energies are electronic, with no zero-point energy unless they say so. The slab is Al32Ir32, with its lowest 32 atoms held, in a cell of 1.02 nm² by 25 Å, with a dipole correction. Its k-mesh is 2×2 shifted for structures and 3×3 for energies, which are extrapolated from a Gaussian smearing of 0.2 eV. Each energy had a search for lower electronic states. rev-vdW-DF2's also tested for a magnet, and the other methods have spin only where it found one. Free molecules and solids were relaxed in rev-vdW-DF2 too, in cells and meshes of their own, and each method has one cutoff for them and the slab. Atoms count as bonded within 1.22 times the sum of their covalent radii plus 0.1 Å, and hollows of different stacking aren't told apart. Wavenumbers are with the slab held still, so by the reduced mass the stretch of a bond to one of its atoms is too low, by up to about half where that atom is much the lighter.", "search": "The learned potential PET-MAD relaxed 112 starts, which were made by docking it at random sites. It then tried 64 changes to the lowest. Another learned potential relaxed 144 more starts. DFT relaxed 5 of the proposed structures.", "known_errors": ["Against 9 binding energies of H, O and small molecules on Ru, Rh and Ir, derived from measurements, the mean absolute error was 0.33 eV (29% of the mean size) in rev-vdW-DF2, 0.49 (43%) in r²SCAN+rVV10, 0.33 (29%) in optB88-vdW and 0.29 (25%) in RPBE. In rev-vdW-DF2, all of them were too strong. RPBE's error is mostly that of NH₃ and two alkanes, which it binds too weakly or not at all. In rev-vdW-DF2, 7 differences between them of over 0.2 eV (0.61 on average) were 25% off, and 100% had the right sign. So rev-vdW-DF2 missed our pass mark (0.2 eV and 25%, with differences under 50% off and 85% right in sign). Trends between faces are barely tested. No measured case had a halogen, a precursor or a large ligand, or was on Mo or a compound.", "A random 75 early fragments were searched again, about three times as hard and from another seed. In rev-vdW-DF2 that found a state over 0.1 eV lower (3% of a mean formation energy) in 6 of them, by at most 0.8 eV. The larger ones among them had had about 50 to 65 starts on PET-MAD, where later ones have 112."], "first_starts_that_became_something_else_on_PET-MAD": {"CH3CCH* + H*": 1}, "formation_energy_eV": {"reaction": "3 CH4(g) → CH3CHCH* + 3.5 H2(g)", "rev-vdW-DF2": 2.12, "r²SCAN+rVV10": 2.28, "optB88-vdW": 2.22, "RPBE": 3.11, "range": "0.99 eV, 41% of their mean size (0.16 eV without RPBE)", "signs": "agree"}, "in_rev-vdW-DF2": {"bonded": "C to 1 Al and 2 Ir; C to 1 Ir", "bonds_to_the_slab_Å": {"C1–Ir(s)": [2.08, 2.24], "C1–Al(s)": [2.3], "C3–Ir(s)": [2.23]}, "own_bonds_Å": {"C1–H2": 1.12, "C1–C3": 1.44, "C3–H4": 1.1, "C3–C5": 1.51, "C5–H6": 1.1, "C5–H7": 1.1, "C5–H8": 1.1}, "bader_charge_e": -0.49, "bader_charges_e": {"C1": -0.45, "H2": -0.01, "C3": -0.07, "H4": -0.0, "C5": 0.03, "H6": 0.01, "H7": -0.0, "H8": 0.01}, "work_function_eV": {"clean": 5.22, "with_it": 4.7}, "d_band_centre_of_the_bonded_atoms_when_clean_eV": -1.69, "largest_move_of_a_slab_atom_Å": 0.17, "wavenumbers_cm-1": "70 130 202 251 266 339 430 597 835 859 928 1008 1042 1176 1214 1342 1355 1422 1434 2765 2920 2949 2988 3015", "poses_and_their_eV_above_it_on_the_structures_mesh": [["C to 1 Al and 2 Ir; C to 1 Ir", 0.0], ["C to 1 Al and 2 Ir; C to 1 Ir", 0.13], ["C to 1 Al and 1 Ir", 0.41], ["C to 1 Al and 1 Ir (×2); H to 1 Ir", 0.43]], "structure_Å": "C1 0.00 0.00 1.41; H2 0.81 -0.59 1.91; C3 -0.15 1.29 2.03; H4 -1.18 1.64 2.20; C5 0.80 1.75 3.12; H6 0.44 1.39 4.10; H7 1.81 1.36 2.95; H8 0.85 2.85 3.16; Al(s) 1.49 -0.85 -0.12; Ir(s) 0.47 1.60 -0.09; Ir(s) -1.23 -0.69 -0.12"}, "run_times": ["a search for a fragment's poses with the learned potential PET-MAD (72 atoms): 187 s on 16 vCPUs (AMD EPYC).", "relaxations with a learned potential, and not DFT (72 atoms): 16 s on one shared H100.", "rev-vdW-DF2 relaxation of a slab, 6 runs (64 to 72 atoms): 18 to 115 s each on 16 vCPUs (AMD EPYC, Intel Xeon).", "rev-vdW-DF2 single point on a slab, with a search for lower electronic states, 3 runs (64 to 72 atoms): 13 to 1,370 s each on 16 vCPUs (AMD EPYC, Intel Xeon).", "r²SCAN+rVV10 single point on a slab, with a search for lower electronic states, 2 runs (64 to 72 atoms): 79 to 248 s each on 16 vCPUs (AMD EPYC, Intel Xeon).", "optB88-vdW single point on a slab, with a search for lower electronic states, 2 runs (64 to 72 atoms): 30 to 68 s each on 16 vCPUs (AMD EPYC).", "RPBE single point on a slab, with a search for lower electronic states, 2 runs (64 to 72 atoms): 19 to 27 s each on 16 vCPUs (AMD EPYC).", "rev-vdW-DF2 force constants of an adsorbate by finite differences in the DFT code, 2 runs (72 atoms): 355 to 572 s each on 16 vCPUs (AMD EPYC, Intel Xeon)."]}